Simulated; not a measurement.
{"formula": "Cr3RhB3", "space_group": "Cmcm", "property": "magnetocrystalline anisotropy and orbital moments", "method": {"name": "r²SCAN with spin–orbit coupling, in the projected form, by second variation, summed by tetrahedra, without the spins' canting", "program": "dft", "known_error": "On 20 ferromagnetic metals in our tests, given their measured structures and orders, it had the measured easy direction for 16 and the anisotropy constant within a factor of two for 10, but another order can reverse its sign. r²SCAN has no unique form for spins that can tilt. On 60 random magnets with small cells, in the DFT code but with smearing, older PAW data and coarser k-meshes, the spin–orbit part in its multicollinear form, which we trust less, differed from the projected form's by a median of 21%, and had the other sign for 6."}, "notes": ["The anisotropy is for 0 K, and includes the dipolar energy. We haven't tested the orbital moments against measurements.", "The remaining notes are on the crystal's structure and ground state.", "r²SCAN puts the magnetic metals Cr, Fe and Co too low in energy beside many of their compounds, so one that has been made can seem unstable, most of all where that element is among its competing phases.", "r²SCAN can give a metal moments that are too large, or that the real one lacks, and can choose the wrong order."], "values": {"anisotropy_constant_MJ_per_m3": 1.0, "anisotropy_energy_meV_per_magnetic_atom": 0.14, "easy_axis": "a", "hard_axis": "c", "direction_is_clear_of_the_k_point_error": true, "orbital_moments_μB": {"spins along a": {"Cr2": -0.004}, "spins along b": {"Cr2": -0.006}}}, "structure": {"cell": {"a": 2.982, "b": 8.331, "c": 11.006}, "sites": [["Cr", "4c", 0, -0.0003, 0.25], ["Cr", "8f", 0, 0.2858, 0.1165], ["Rh", "4a", 0, 0, 0], ["B", "4c", 0, 0.7096, 0.25], ["B", "8f", 0, 0.4088, 0.619]], "relaxed_in": "r²SCAN", "starting_structure": "a guess, made by putting other elements into a known structure and scaling its cell"}, "ground_state": {"method": "r²SCAN", "program": "dft", "energy_above_hull_meV_per_atom": 110, "magnetic_order": "antiferromagnetic"}, "notes_on_the_results": {"notes": ["In the calculated order, spins are opposed in all of the Cr1–Cr2 pairs at 2.75 Å and in all at 2.80 Å. An element's sites are numbered as they come in the structure. The real crystal's pattern can be another.", "Spin–orbit coupling is added to the collinear state by second variation. In r²SCAN the spin moments within atomic spheres are Cr1 ±1.44, Cr2 ±2.04, B1 ±0.03 μB.", "The easiest direction is a. Spins along b cost 0.143 meV per magnetic atom more, and along c, the hardest, 0.209. The barrier between the first two is K = 1.00 MJ/m³, to within about 0.08 from the k-points and how they are summed.", "In meV per magnetic atom, the energy along b less that along a is made of +0.121 from spin–orbit coupling in second variation with smearing, −0.004 from removing the smearing and +0.025 from the dipolar fields between the atoms (without a sample's shape). Half the change in each element's spin–orbit energy is Cr +0.024, Rh +0.098, B +0.000. That splits what two elements cause together equally between them, and would add up to the first part if second order were exact.", "Orbital moments are means over a site's atoms, projected on orthogonalised (Löwdin) atomic orbitals, in second variation, and positive where parallel to the atom's spin.", "The dipolar part is summed over the spin density of the run without spin–orbit coupling. It leaves out each atom's field on itself, taking an atom to be all the points that lie nearest to it. With touching spheres as the atoms, it would be +0.024 meV per magnetic atom, in place of +0.025.", "In its projected form, r²SCAN sees the spin density only along the direction that is being tested, so a tilt of the spins away from that direction has no exchange field. Symmetry lets the spins cant when they lie along some of these directions. The projected form leaves out the energy of that canting, which can exceed the whole anisotropy, and reverse its sign.", "The finest k-mesh has 8,748 points. The directions' energies are summed on it by tetrahedra, which have no smearing but converge more slowly with the k-mesh. The density, the spin and orbital moments and the elements' shares have a Gaussian smearing of 0.1 eV. The PAW data and the cutoff, of 528 eV, are the defaults of the DFT code."]}, "run_times": {"this_property": ["r²SCAN single point (14 atoms, 324 k-points, spin-polarised): 1.9 min on 4 vCPUs (Intel Xeon).", "NumPy and SciPy, dipolar sum over the spin density: 18 s on 4 vCPUs (Intel Xeon).", "r²SCAN single point with force-theorem magnetic anisotropy, continued from the converged state, 2 runs (14 atoms, 324 k-points, spin-polarised): 18 min (2,592-point k-mesh for the non-self-consistent bands) and 44 min (8,748-point k-mesh for the non-self-consistent bands) on 4 vCPUs (Intel Xeon).", "Together these used 4.3 vCPU-hours."]}}